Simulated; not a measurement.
{"material": "amorphous SiO₂/largely crystalline HfO₂ with an oxide layer of 75% Nb and 25% Sr", "family": "dipole layers between amorphous silica and largely crystalline hafnia", "design": {"dopant": "Sr", "codopant": "Nb", "share": 75}, "added_cations_1e14_per_cm2": {"Nb": 5.44, "Sr": 1.81}, "method": "Learned potentials made this structure. NEP89 quenched the two films, and PET-MAD relaxed them, and then, with every mass set to 25 u, melted the middle of the stack at 5000 K, held it at 3200 K for 4.5 ps, cooled it to 1400 K in 9 ps and then to 100 K, and relaxed it. r²SCAN at 500 eV (PAW, Γ point, dipole correction) then relaxed it for up to 12 steps, towards 0.12 eV/Å. Atoms tagged 0 stayed where the potentials put them, and those tagged 2 moved as one body. The undoped stacks' and crystalline oxides' values were calculated beforehand in the DFT code, with the same PAW files. A threshold shift is the vacuum step of a blank, which is the same stack with a layer of HfO₂, less this stack's.", "check_against_measurements": "This method missed its check: for six elements, differences between mean shifts were 0.32 V off, where 0.25 was allowed and predicting no change gives 0.44. That supports a large change's direction, and not its size. The other quantities are unchecked. No measured shift was compared for Nb. Measured with Sr alone, in other stacks: the most negative of five caps of unknown dose (Kirsch et al., Applied Physics Letters, 2008), whose shifts were 0.25 to 0.6 V in size (Sivasubramani et al., VLSI Symposium 2007).", "limits": "There is no silicon channel, gate metal or fixed charge, and the layer was put at the interface by hand. The potentials have no explicit long-range electrostatics. PET-MAD's energies favour large dipoles more than r²SCAN's do, so it probably exaggerates differences between layers. The slab's free faces can set its gap. The melt's height is fixed by an assumed volume for each oxide, which the added thickness mostly repeats.", "note": "This is one small glass. Its step scatters from glass to glass by 0.6 to 1.2 V, depending on the layer, so only the mean of many is a prediction. A state's shares are as the DFT code divides it among the atoms, and another division would give other shares.", "zero_of_the_shifts": "The blank only adds HfO₂ to HfO₂, which should shift nothing, yet its vacuum step lies 0.26 ± 0.05 V from that of the stack with no layer, for an unknown cause. So the zero of these shifts is unsure by about that much, and those from the blank were mostly more negative than the measured ones.", "threshold_shift_of_all_cells_V": {"mean": -0.516, "standard_error": 0.071, "cells": 128, "mean_from_the_stack_with_no_layer": -0.252}, "r2SCAN": {"vacuum_step_hafnia_less_silica_eV": 0.558, "slab_gap_eV": 2.276, "highest_filled_state_shares": {"O": 0.94, "Si": 0.0, "Hf": 0.05, "Nb": 0.01, "Sr": 0.0}, "lowest_empty_state_shares": {"O": 0.31, "Si": 0.02, "Hf": 0.01, "Nb": 0.66, "Sr": 0.0}, "threshold_shift_V": -1.106, "largest_force_left_eV_per_angstrom": 0.658, "dopants": {"Nb": {"effective_coordination_number": 5.01, "oxygen_bond_angstrom": 1.943, "share_of_its_oxygens_on_Si": 0.32, "share_of_its_oxygens_on_Hf": 0.64}, "Sr": {"effective_coordination_number": 5.78, "oxygen_bond_angstrom": 2.564, "share_of_its_oxygens_on_Si": 0.64, "share_of_its_oxygens_on_Hf": 0.43}}, "Si_O_Si_bridges": 41, "oxygens_on_one_Si": 14, "O_O_bonds": 0}, "structure_from_the_learned_potentials": {"cell_angstrom": [10.5, 10.5, 30.0], "elements": "O O Si Si O O O O O Si O O O Si Si Si O O Si O Si O O Si O Si O Si O O O O O O O Si Si O Si O Si Si Si O O O Si Si O Si O O O O Si O O Si O O O O O O Si O O O O O Si O Hf O O O O Hf Hf Hf O O O O O Hf O Hf O Hf O O O O Hf Hf O O Hf O O O Hf Hf Hf O O O O Hf O O Hf O O Hf Hf O O O O O O O O Hf O Hf O O O O Hf O O O Hf Hf O Hf O O Hf O Nb Nb O Sr O O O O O O O Sr O O Nb Nb O O O O O O Nb O Nb", "tags": "0101110001010011111010110011101101100000001000010100000110111011010100112212122211112121211122221212111212221122211211221221111211121221222112121111111111111111111111111", "positions_angstrom": [[4.548, 9.423, 6.427], [9.408, 3.83, 9.558], [1.286, 8.733, 9.036], [1.491, 1.135, 10.069], [3.438, 6.623, 16.211], [3.107, 1.496, 10.587], [8.358, 1.677, 8.597], [8.595, 7.397, 7.89], [8.01, 4.345, 7.702], [5.17, 5.386, 10.067], [7.079, 8.586, 5.937], [8.815, 0.842, 11.437], [4.397, 6.359, 8.814], [4.321, 5.8, 7.317], [9.564, 6.73, 16.311], [8.858, 8.286, 13.926], [9.005, 8.888, 10.127], [2.017, 2.068, 15.934], [8.368, 4.752, 10.47], [0.946, 1.65, 8.579], [9.346, 7.475, 9.364], [2.76, 8.645, 8.348], [5.794, 1.437, 9.862], [1.395, 1.12, 17.178], [8.089, 6.135, 5.711], [7.242, 4.876, 6.358], [10.492, 0.668, 16.491], [4.359, 2.321, 9.858], [0.506, 5.97, 16.391], [6.336, 0.711, 5.455], [6.764, 4.95, 10.048], [7.877, 7.169, 13.116], [6.229, 2.314, 7.494], [3.205, 8.262, 11.573], [0.688, 1.924, 11.238], [0.662, 1.818, 6.968], [0.393, 9.435, 6.361], [3.767, 2.085, 8.429], [6.037, 2.273, 5.897], [2.039, 2.406, 6.392], [8.977, 3.139, 8.166], [6.831, 1.205, 8.495], [8.66, 9.764, 11.478], [0.237, 0.528, 6.062], [6.647, 10.227, 7.874], [4.456, 2.57, 5.756], [3.451, 2.866, 7.012], [6.756, 8.366, 13.092], [1.895, 8.942, 5.92], [3.889, 5.671, 14.954], [9.952, 2.892, 6.883], [6.951, 3.549, 5.385], [3.434, 4.455, 7.294], [9.718, 8.455, 5.768], [8.378, 7.651, 6.303], [4.459, 3.893, 10.193], [4.926, 6.203, 11.428], [3.227, 8.516, 6.774], [7.025, 9.361, 11.808], [3.11, 4.207, 14.803], [9.544, 9.13, 12.732], [3.613, 6.975, 6.447], [9.982, 3.26, 16.358], [5.514, 5.524, 14.997], [6.135, 9.835, 6.377], [8.913, 6.273, 10.351], [0.512, 7.299, 9.213], [5.184, 8.153, 13.229], [0.296, 9.447, 7.974], [5.799, 5.492, 6.751], [4.039, 7.21, 12.363], [1.421, 9.992, 10.138], [1.458, 0.098, 23.085], [5.293, 8.853, 22.606], [5.965, 10.292, 18.314], [0.089, 0.102, 24.558], [0.977, 7.07, 21.056], [9.295, 1.848, 24.185], [1.457, 7.099, 23.084], [9.295, 8.847, 24.188], [1.394, 3.287, 20.897], [3.382, 6.389, 13.581], [4.516, 0.685, 15.989], [6.245, 7.691, 18.216], [5.338, 7.102, 24.564], [5.522, 8.982, 19.985], [8.15, 0.098, 24.613], [5.211, 5.231, 20.527], [2.57, 1.848, 22.801], [7.928, 3.682, 19.434], [7.81, 8.842, 19.775], [4.185, 2.289, 18.524], [0.09, 7.101, 24.558], [8.149, 3.599, 24.612], [4.042, 8.847, 24.189], [6.706, 7.099, 23.09], [9.368, 1.264, 13.956], [0.042, 5.354, 22.601], [9.884, 8.981, 20.586], [7.818, 1.849, 22.802], [1.183, 10.435, 20.844], [6.438, 0.151, 20.925], [2.367, 6.446, 18.012], [1.457, 3.599, 23.084], [2.309, 9.573, 19.258], [8.149, 7.098, 24.615], [5.338, 0.1, 24.562], [7.818, 5.35, 22.801], [9.039, 7.019, 20.637], [5.036, 1.697, 20.485], [7.82, 8.848, 22.802], [5.338, 3.6, 24.564], [4.042, 5.348, 24.19], [8.6, 3.913, 11.866], [1.132, 5.222, 19.206], [4.043, 1.847, 24.191], [7.997, 0.311, 19.164], [3.815, 8.265, 18.933], [0.043, 8.853, 22.601], [5.292, 5.353, 22.607], [4.029, 3.482, 20.758], [0.089, 3.6, 24.556], [2.897, 3.599, 24.612], [6.608, 5.306, 19.086], [1.281, 7.981, 18.616], [10.494, 1.76, 20.432], [6.568, 3.688, 21.009], [6.707, 0.098, 23.09], [6.652, 1.997, 19.222], [9.947, 10.038, 18.898], [3.973, 1.526, 13.36], [2.898, 0.098, 24.613], [1.15, 4.119, 15.715], [0.042, 1.853, 22.599], [2.571, 8.849, 22.798], [3.946, 10.482, 20.275], [9.294, 5.348, 24.186], [6.706, 3.599, 23.09], [5.291, 1.854, 22.606], [2.612, 3.595, 19.258], [9.808, 7.804, 15.086], [2.896, 7.098, 24.611], [5.769, 1.72, 17.367], [2.57, 5.349, 22.8], [9.795, 2.464, 12.468], [7.743, 6.96, 19.004], [8.36, 5.723, 15.823], [4.928, 8.782, 16.578], [9.122, 2.065, 18.966], [0.34, 3.428, 13.651], [3.674, 5.496, 19.239], [9.038, 0.323, 21.027], [5.342, 3.019, 15.706], [6.113, 7.117, 20.857], [2.312, 4.335, 17.302], [4.434, 10.239, 11.726], [7.448, 9.093, 14.421], [7.834, 3.173, 14.659], [7.0, 4.402, 15.667], [9.095, 1.727, 15.762], [1.323, 1.942, 18.611], [7.693, 0.961, 16.758], [9.055, 5.329, 18.915], [7.128, 3.549, 17.315], [2.377, 10.38, 17.458], [8.955, 7.508, 17.576], [3.817, 2.139, 15.013], [9.41, 3.754, 20.84], [10.338, 5.531, 20.518]]}, "structure_after_r2SCAN": {"cell_angstrom": [10.5, 10.5, 30.0], "elements": "O O Si Si O O O O O Si O O O Si Si Si O O Si O Si O O Si O Si O Si O O O O O O O Si Si O Si O Si Si Si O O O Si Si O Si O O O O Si O O Si O O O O O O Si O O O O O Si O Hf O O O O Hf Hf Hf O O O O O Hf O Hf O Hf O O O O Hf Hf O O Hf O O O Hf Hf Hf O O O O Hf O O Hf O O Hf Hf O O O O O O O O Hf O Hf O O O O Hf O O O Hf Hf O Hf O O Hf O Nb Nb O Sr O O O O O O O Sr O O Nb Nb O O O O O O Nb O Nb", "tags": "0101110001010011111010110011101101100000001000010100000110111011010100112212122211112121211122221212111212221122211211221221111211121221222112121111111111111111111111111", "positions_angstrom": [[4.548, 9.423, 6.427], [9.463, 3.836, 9.516], [1.286, 8.733, 9.036], [1.417, 1.127, 10.086], [3.453, 5.729, 15.908], [3.017, 1.516, 10.572], [8.358, 1.677, 8.597], [8.595, 7.397, 7.89], [8.01, 4.345, 7.702], [5.218, 5.324, 10.009], [7.079, 8.586, 5.937], [8.528, 0.606, 11.521], [4.397, 6.359, 8.814], [4.321, 5.8, 7.317], [9.59, 5.859, 15.872], [8.646, 7.68, 13.703], [8.909, 8.822, 10.088], [2.144, 1.16, 15.451], [8.383, 4.69, 10.457], [0.946, 1.65, 8.579], [9.341, 7.426, 9.363], [2.76, 8.645, 8.348], [5.761, 1.394, 9.829], [1.582, 0.111, 16.614], [8.089, 6.135, 5.711], [7.242, 4.876, 6.358], [10.609, -0.253, 16.06], [4.328, 2.283, 9.885], [0.576, 5.2, 15.94], [6.336, 0.711, 5.455], [6.794, 4.891, 9.938], [7.607, 6.734, 12.765], [6.229, 2.314, 7.494], [2.918, 7.794, 11.556], [0.442, 1.722, 11.188], [0.662, 1.818, 6.968], [0.393, 9.435, 6.361], [3.767, 2.085, 8.429], [6.037, 2.273, 5.897], [2.039, 2.406, 6.392], [8.977, 3.139, 8.166], [6.831, 1.205, 8.495], [8.437, 9.523, 11.495], [0.237, 0.528, 6.062], [6.647, 10.227, 7.874], [4.456, 2.57, 5.756], [3.451, 2.866, 7.012], [6.518, 7.963, 12.937], [1.895, 8.942, 5.92], [3.931, 4.854, 14.615], [9.952, 2.892, 6.883], [6.951, 3.549, 5.385], [3.434, 4.455, 7.294], [9.718, 8.455, 5.768], [8.378, 7.651, 6.303], [4.465, 3.862, 10.195], [5.058, 6.206, 11.328], [3.227, 8.516, 6.774], [6.799, 9.055, 11.732], [3.205, 3.394, 14.371], [9.299, 8.753, 12.673], [3.613, 6.975, 6.447], [10.228, 2.472, 16.192], [5.559, 4.724, 14.639], [6.135, 9.835, 6.377], [8.936, 6.21, 10.327], [0.512, 7.299, 9.213], [4.942, 7.831, 13.231], [0.296, 9.447, 7.974], [5.799, 5.492, 6.751], [3.897, 6.84, 12.308], [1.502, 9.956, 10.137], [1.539, -1.056, 22.54], [5.374, 7.698, 22.061], [5.94, 9.199, 17.816], [0.171, -1.052, 24.013], [1.101, 5.85, 20.527], [9.376, 0.693, 23.64], [1.538, 5.944, 22.539], [9.376, 7.692, 23.643], [1.452, 2.239, 20.358], [3.408, 5.704, 13.319], [4.65, -0.198, 15.409], [6.279, 6.571, 17.683], [5.419, 5.947, 24.019], [5.625, 7.897, 19.488], [8.231, -1.057, 24.069], [5.326, 4.082, 20.004], [2.651, 0.694, 22.257], [8.039, 2.549, 18.854], [7.845, 7.717, 19.257], [4.327, 1.222, 18.024], [0.172, 5.947, 24.014], [8.231, 2.444, 24.067], [4.124, 7.692, 23.644], [6.788, 5.944, 22.545], [9.515, 0.86, 13.93], [0.124, 4.2, 22.056], [10.153, 7.795, 19.894], [7.899, 0.694, 22.257], [1.277, 9.35, 20.285], [6.526, -0.966, 20.398], [2.47, 5.563, 17.761], [1.539, 2.444, 22.54], [2.47, 8.728, 18.717], [8.23, 5.943, 24.07], [5.42, -1.054, 24.018], [7.9, 4.195, 22.256], [9.156, 5.922, 20.116], [5.19, 0.627, 19.961], [7.902, 7.693, 22.257], [5.42, 2.446, 24.019], [4.123, 4.193, 23.645], [8.526, 3.796, 11.789], [1.153, 4.155, 18.646], [4.124, 0.693, 23.646], [8.121, -0.866, 18.57], [3.824, 7.232, 18.427], [0.124, 7.698, 22.057], [5.373, 4.199, 22.062], [4.114, 2.378, 20.25], [0.171, 2.445, 24.012], [2.978, 2.445, 24.067], [6.62, 4.095, 18.429], [1.278, 7.119, 18.435], [10.55, 0.671, 19.888], [6.659, 2.522, 20.448], [6.788, -1.057, 22.546], [6.801, 0.873, 18.675], [9.97, 8.904, 18.228], [4.179, 0.898, 12.914], [2.979, -1.056, 24.068], [1.252, 3.365, 15.384], [0.124, 0.699, 22.055], [2.652, 7.694, 22.253], [4.053, 9.427, 19.802], [9.375, 4.194, 23.642], [6.787, 2.444, 22.545], [5.372, 0.699, 22.061], [2.716, 2.558, 18.781], [9.666, 6.992, 14.679], [2.978, 5.944, 24.067], [5.898, 0.628, 16.862], [2.651, 4.194, 22.255], [9.531, 2.191, 12.514], [7.75, 5.835, 18.521], [8.401, 4.814, 15.411], [4.948, 7.823, 16.065], [9.284, 0.972, 18.276], [0.235, 3.132, 13.518], [3.683, 4.519, 18.955], [9.195, -0.784, 20.382], [5.42, 2.223, 15.458], [6.265, 5.944, 20.28], [2.542, 3.438, 16.894], [4.13, 9.754, 11.158], [7.272, 8.447, 14.335], [7.785, 2.573, 13.914], [7.034, 3.53, 15.199], [9.197, 0.958, 15.796], [1.558, 0.762, 18.139], [7.797, -0.223, 16.392], [9.081, 4.244, 18.418], [7.621, 2.3, 16.62], [2.503, 9.303, 16.785], [9.034, 6.521, 17.211], [3.943, 1.352, 14.601], [9.468, 2.56, 20.277], [10.399, 4.399, 20.01]]}, "run_times": ["melt and quench of 2 cells with the learned potential PET-MAD, 64 runs (169 atoms): 2,205 to 4,944 s each on 4 vCPUs (AMD EPYC, Intel Xeon).", "r²SCAN relaxation, 128 runs (169 atoms): 111 to 1,099 s each on 16 vCPUs (AMD EPYC, Intel Xeon).", "HSE06 single point, 4 runs (169 atoms): 455 to 618 s each on 16 vCPUs (AMD EPYC)."]}